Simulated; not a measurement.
{"formula": "Ba4Sr3Ag", "space_group": "P4/mmm", "property": "electric field gradients and quadrupole couplings", "method": {"name": "r²SCAN", "program": "dft", "known_error": "In our tests on 74 crystals, none a known magnet or with a U, 83 quadrupole couplings lay typically 10% from the measured ones, but small ones can be far off, and in four salts with nearly degenerate d orbitals Fe's Mössbauer splittings were mostly 1.6 to 3 times too large."}, "notes": ["The gradients are for atoms at rest. Vzz is the tensor's principal value of largest size. A coupling is the size of eQVzz/h, for the isotope's tabulated quadrupole moment Q (Stone, IAEA, INDC(NDS)-0833, 2021). A site's number counts its element's sites in the structure's order.", "The gradients are those of the magnetic state, whose order, uneven filling of the orbitals or slight distortion can give a site a gradient or an asymmetry that the structure's symmetry forbids. Where it makes a site's atoms differ, the largest is given. An NQR line leaves out the hyperfine field of that order, which would split it."], "caution": "Some of these results are doubtful; see the notes after them.", "structure": {"cell": {"a": 4.179, "c": 24.889}, "sites": [["Ba", "2g", 0, 0, 0.1408], ["Ba", "2g", 0, 0, 0.4221], ["Sr", "1c", 0.5, 0.5, 0], ["Sr", "2h", 0.5, 0.5, 0.2811], ["Ag", "1d", 0.5, 0.5, 0.5]], "relaxed_in": "r²SCAN", "starting_structure": "a calculated one from the Alexandria database"}, "values": {"sites": {"Ba1": {"Vzz_1e21_V_per_m2": -6.48, "asymmetry": 0.0, "Vzz_axis": "along c", "isotope": "137Ba", "quadrupole_coupling_size_MHz": 37.0, "highest_NQR_line_MHz": 18.5}, "Ba2": {"Vzz_1e21_V_per_m2": -0.89, "asymmetry": 0.0, "Vzz_axis": "along c (towards a neighbouring Ba)", "isotope": "137Ba", "quadrupole_coupling_size_MHz": 5.06, "highest_NQR_line_MHz": 2.53}, "Sr1": {"Vzz_1e21_V_per_m2": -2.35, "asymmetry": 0.0, "isotope": "87Sr", "quadrupole_coupling_size_MHz": 17.3, "highest_NQR_line_MHz": 2.89}, "Sr2": {"Vzz_1e21_V_per_m2": -1.66, "asymmetry": 0.0, "isotope": "87Sr", "quadrupole_coupling_size_MHz": 12.2, "highest_NQR_line_MHz": 2.04}, "Ag": {"Vzz_1e21_V_per_m2": 1.62, "asymmetry": 0.0}}}, "ground_state": {"method": "r²SCAN", "program": "dft", "energy_above_hull_meV_per_atom": null, "magnetic_order": "antiferromagnetic"}, "notes_on_the_results": {"notes": ["At Sr1, Sr2 and Ag, a coarser mesh of k-points may change the gradient by up to a quarter, or by 0.04 × 10²¹ V/m² where it is small.", "The remaining notes are on the crystal's structure and ground state.", "Each spin is spread over several atoms or lies between them. The spin density's absolute value adds up to 3.56 μB per formula unit, and the moments within atomic spheres, without their signs, to 0.07. The state that counts as parallel spins has a net moment of 0.67 μB per formula unit, though part of that state's own spin density is opposed, so that its absolute value adds up to 3.62. DFT often gives a metal weak moments that the real one lacks, so this one's may not be real."]}, "run_times": {"this_property": ["r²SCAN single point with electric field gradients (8 atoms, 900 k-points, spin-polarised): 21 min on 4 vCPUs (Intel Xeon).", "r²SCAN single point with electric field gradients, 3 runs (8 atoms, spin-polarised): from 6.3 min (484 k-points) to 11 min (900 k-points) on 16 vCPUs (Intel Xeon), summing to 25 min.", "Together these used 8.1 vCPU-hours."]}}